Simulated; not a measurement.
{"formula": "MgSiP2", "space_group": "I-42d", "property": "relaxed structure and ground state", "method": {"name": "rev-vdW-DF2", "program": "VASP 6.6.1", "in_general": "The crystal is relaxed with density functional theory in VASP, a plane-wave PAW code, using rev-vdW-DF2, a nonlocal van der Waals functional, with spin. DFT starts from a learned potential's guess (PET-MAD or PET-OMat) where that lies near the starting structure, and from the starting structure too where the guess goes far. A few collinear magnetic orders are tried wherever a moment survives, and the relaxation keeps the starting symmetry unless such an order lowers it. All this is at 0 K, for perfectly ordered crystals, without zero-point energy, spin–orbit coupling or a Hubbard U. VASP gives the energies, forces and stresses, and our own optimiser moves the atoms and the cell, with the stress corrected for the finite cutoff."}, "structure": {"cell": {"a": 5.733, "c": 10.216}, "sites": [["Mg", "4a", 0, 0, 0], ["Si", "4b", 0, 0, 0.5], ["P", "8d", 0.2909, 0.25, 0.125]], "relaxed_in": "rev-vdW-DF2", "starting_structure": "a calculated one from the Open Quantum Materials Database", "before_relaxation": {"space_group": "I-42d", "cell": {"a": 5.737, "c": 10.253}, "sites": [["Mg", "4a", 0, 0, 0], ["Si", "4b", 0, 0, 0.5], ["P", "8d", 0.2911, 0.25, 0.125]]}}, "values": {"volume_Å3_per_atom": 20.99, "density_g_per_cm3": 2.26, "formation_energy_eV_per_atom": -0.451, "band_gap_eV": 1.33, "least_direct_gap_eV": 1.33, "magnetic_order": "none"}, "notes_on_the_results": {"notes": ["Relaxed MgSiP₂: space group I-42d, 8 atoms in the primitive cell, 20.99 Å³ per atom, 2.26 g/cm³", "Neighbours: Mg has 4 P at 2.54 Å [MgP₄ tetrahedron, angles 105 to 120°]. Si has 4 P at 2.26 Å [SiP₄ tetrahedron]. P has 2 Si at 2.26 Å (116° apart) and 2 Mg at 2.54 Å. The shortest Mg–Mg distance is 3.84 Å, Mg–Si 3.84 Å and Si–Si 3.84 Å.", "Formation energy: −0.451 eV per atom, from hcp Mg (space group P6_3/mmc), Si (space group Fd-3m) and black P (space group Cmce; measured enthalpies start from red P or else from white P, which lies higher).", "Magnetism: no moments survive from a start with parallel spins.", "Band gap (rev-vdW-DF2): 1.33 eV, direct, at Γ."]}, "run_times": {"this_calculation": ["VASP, rev-vdW-DF2 single point, 2 runs (8 atoms): 23 s (32 k-points, spin-polarised, light settings) and 56 s (147 k-points) on 16 vCPUs (Intel Xeon).", "The learned potential PET-OMat, finite-difference Hessian to precondition DFT's relaxation (8 atoms): 13 s on 4 vCPUs (AMD EPYC).", "VASP, rev-vdW-DF2 relaxation (8 atoms, 32 k-points, 3 steps): 77 s on 16 vCPUs (Intel Xeon).", "VASP, rev-vdW-DF2 single point with band energies (8 atoms, 75 k-points, bands at 41 k-points): 62 s on 16 vCPUs (Intel Xeon).", "Together these used 59 vCPU-minutes."]}}